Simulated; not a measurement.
{"guest": "Ir", "face": "C49-TiSi₂(021)", "about": "Ir in place of Ti, from the face inwards. That bears on whether it gathers at the face of a growing film of TiSi2, or is buried in it. The face was cut from the crystal with a = 3.54, b = 13.59, c = 3.57 Å, with Si outermost. By rev-vdW-DF2's static energies this ending would take up more Si even at the film's Si-poor limit, so the real face would probably be partly covered.", "method": "Plane-wave PAW DFT in VASP 6.6.1, with its usual datasets at 450 eV. rev-vdW-DF2 made the structures, from the proposals of the learned potential PET-MAD. RPBE, BEEF-vdW and r²SCAN+rVV10 are single points on those, with all lengths scaled to each one's own lattice. The face is an ideal one, in a small cell with no other defect, and energies are electronic unless they say otherwise. The slab is Ti24Si48, 11.8 Å thick with its lowest 24 atoms held, in a cell of 0.81 nm² by 25.3 Å. Its k-mesh is 2×2 shifted for structures and 4×4 shifted for energies, which are extrapolated from a Gaussian smearing of 0.2 eV, and have a dipole correction. The slab's runs have no spin, and each state was tested for a magnet from one start in rev-vdW-DF2. Against rev-vdW-DF2's, lengths are +0.8% in RPBE, -0.1% in BEEF-vdW, -0.4% in r²SCAN+rVV10. The guest is counted from solid Ir, and the atom that it replaces from solid Ti, which needn't be in equilibrium with this compound.", "search": "One Ti atom was replaced in each of 4 of its planes. At each site, PET-MAD relaxed 32 starts up to 1.5 Å off the site, and DFT the lowest one or two that stayed within 2.4 Å of it and left the other atoms on theirs. Any structure in which whole planes of the film had slid was set aside, even if lower, since these values are for the unfaulted film. The guest may be lower between the atoms, on top of the face, or where a neighbour has filled the site, none of which is sought here, and nor is any barrier.", "known_errors": ["Our check against measurements, mostly quoted ones, had only lone atoms in pure metals, with no halogen and only two on a lattice site. It added the interstitials' zero-point energies. For the deepest H's energy against the enthalpy of solution in the bulk, in 14 cases (H), rev-vdW-DF2 was off by a mean 0.11 eV (24% of their mean size), and by 21% in the changes between them, which met our mark. The first figure is 42% in RPBE, 52% in BEEF-vdW and 23% in r²SCAN+rVV10. For the face's state against the deepest, beside the enthalpy of segregation, in 15 cases (C, S, Si and H), rev-vdW-DF2 was off by a mean 0.29 eV (23% of their mean size), and by 56% in the changes between them, which missed our mark. The first figure is 25% in RPBE, 25% in BEEF-vdW and 30% in r²SCAN+rVV10. Those on a lattice site were off by 0.70 eV (50%) and 0.75 eV (79%), against measurements that we had marked beforehand as weak.", "In random samples, the differences between a case's states and tops moved by a mean 0.01 eV (1% of their mean size) and at most 0.10 eV, in 174 cases, with two more k-points each way in rev-vdW-DF2. Lone atoms' formation energies then moved by a mean 0.01 eV (1% of their mean size) and at most 0.14 eV, in 171 cases. The Bader charges' grid wasn't tested.", "Our DFT code, a second code with its own datasets, differed on the energies between states and tops by a mean 0.02 eV (1% of their mean size) and at most 0.14 eV, in 122 cases, and in r²SCAN+rVV10 by a mean 0.02 eV (1% of their mean size) and at most 0.15 eV, in 122 cases. It didn't repeat the formation energies.", "On lattice sites, a larger slab moved those differences in rev-vdW-DF2 by a mean 0.11 eV (13% of their mean size) and at most 0.53 eV, in 18 cases, and the formation energies by a mean 0.09 eV (5% of their mean size) and at most 0.59 eV, in 20 cases.", "Between the atoms, a larger slab moved those differences in rev-vdW-DF2 by a mean 0.08 eV (4% of their mean size) and at most 0.37 eV, in 9 cases, and the formation energies by a mean 0.05 eV (4% of their mean size) and at most 0.20 eV, in 9 cases.", "With three times the starts, on the same potential, 1 of 119 states and 1 of 15 tops were new or over 0.05 eV lower."], "sites": [{"site_under_the_outermost_atoms_Å": 1.0, "the_guest_lies": "in the site", "formation_energy_eV": {"rev-vdW-DF2": 0.55, "RPBE": 0.35, "BEEF-vdW": 0.43, "r²SCAN+rVV10": 0.46, "range": "0.20 eV, 45% of their mean size", "signs": "agree"}, "energy_over_that_at_4.5_Å_eV": {"rev-vdW-DF2": -1.66, "RPBE": -1.69, "BEEF-vdW": -1.7, "r²SCAN+rVV10": -1.87, "range": "0.21 eV, 12% of their mean size", "signs": "agree"}, "in_rev-vdW-DF2": {"move_off_the_site_Å": 0.46, "height_over_the_clean_face's_outermost_atoms_Å": -1.41, "nearest_neighbours_Å": {"Si": [2.38, 2.48, 2.48, 2.54, 2.55, 2.55, 2.67, 2.67]}, "bader_charge_e": -1.44, "largest_move_of_a_film_atom_Å": 0.47, "it_and_its_neighbours_Å": "Ir 0.00 0.00 -1.41; Si -0.61 0.42 -3.67; Si -2.36 -0.60 -1.92; Si -0.27 2.41 -1.91; Si -1.91 1.32 -0.38; Si 0.41 -2.37 -2.25; Si 2.37 0.45 -2.25; Si 2.19 0.17 0.11; Si 0.61 -2.10 0.11"}}, {"site_under_the_outermost_atoms_Å": 1.3, "the_guest_lies": "in the site", "formation_energy_eV": {"rev-vdW-DF2": 1.3, "RPBE": 1.13, "BEEF-vdW": 1.2, "r²SCAN+rVV10": 1.37, "range": "0.24 eV, 19% of their mean size", "signs": "agree"}, "energy_over_that_at_4.5_Å_eV": {"rev-vdW-DF2": -0.92, "RPBE": -0.9, "BEEF-vdW": -0.93, "r²SCAN+rVV10": -0.96, "range": "0.06 eV, 6% of their mean size", "signs": "agree"}, "in_rev-vdW-DF2": {"move_off_the_site_Å": 0.39, "height_over_the_clean_face's_outermost_atoms_Å": -1.57, "nearest_neighbours_Å": {"Si": [2.41, 2.41, 2.45, 2.66, 2.66, 2.69, 2.69, 2.89, 2.89]}, "bader_charge_e": -1.38, "largest_move_of_a_film_atom_Å": 0.38, "it_and_its_neighbours_Å": "Ir 0.00 0.00 -1.57; Si 1.13 1.44 -3.13; Si -0.95 -1.57 -3.13; Si 2.00 -1.39 -1.84; Si 2.23 0.61 -0.27; Si 0.21 -2.31 -0.27; Si -0.39 2.15 0.00; Si -2.15 -0.40 0.00; Si -0.75 2.70 -2.29; Si -2.79 -0.25 -2.29"}}, {"site_under_the_outermost_atoms_Å": 4.2, "the_guest_lies": "in the site", "formation_energy_eV": {"rev-vdW-DF2": 2.18, "RPBE": 2.01, "BEEF-vdW": 2.12, "r²SCAN+rVV10": 2.3, "range": "0.29 eV, 13% of their mean size", "signs": "agree"}, "energy_over_that_at_4.5_Å_eV": {"rev-vdW-DF2": -0.03, "RPBE": -0.03, "BEEF-vdW": -0.01, "r²SCAN+rVV10": -0.03, "range": "0.02 eV, of values near zero", "signs": "too near zero to tell"}, "in_rev-vdW-DF2": {"move_off_the_site_Å": 0.34, "height_over_the_clean_face's_outermost_atoms_Å": -4.39, "nearest_neighbours_Å": {"Si": [2.49, 2.51, 2.51, 2.55, 2.59, 2.59, 2.63, 2.63]}, "bader_charge_e": -1.32, "largest_move_of_a_film_atom_Å": 0.22, "it_and_its_neighbours_Å": "Ir 0.00 0.00 -4.39; Si -0.58 0.41 -6.77; Si -2.31 -0.61 -5.13; Si -0.24 2.38 -5.13; Si -1.96 1.35 -3.48; Si 0.37 -2.37 -5.35; Si 2.35 0.49 -5.35; Si -0.87 -1.48 -2.40; Si 1.08 1.34 -2.40"}}, {"site_under_the_outermost_atoms_Å": 4.5, "the_guest_lies": "in the site", "formation_energy_eV": {"rev-vdW-DF2": 2.21, "RPBE": 2.03, "BEEF-vdW": 2.13, "r²SCAN+rVV10": 2.33, "range": "0.30 eV, 14% of their mean size", "signs": "agree"}, "in_rev-vdW-DF2": {"move_off_the_site_Å": 0.35, "height_over_the_clean_face's_outermost_atoms_Å": -4.42, "nearest_neighbours_Å": {"Si": [2.45, 2.5, 2.51, 2.57, 2.57, 2.67, 2.68, 2.68]}, "bader_charge_e": -1.31, "largest_move_of_a_film_atom_Å": 0.12, "it_and_its_neighbours_Å": "Ir 0.00 0.00 -4.42; Si 1.93 -1.34 -5.12; Si 2.22 0.68 -3.49; Si 0.15 -2.32 -3.49; Si 0.93 1.48 -6.30; Si -1.06 -1.39 -6.30; Si 0.43 -0.30 -1.80; Si -0.38 2.32 -3.14; Si -2.31 -0.47 -3.14"}}], "run_times": ["rev-vdW-DF2 single points on a crystal at several volumes in VASP, 3 runs (1 to 6 atoms): 359 to 1,139 s each on 16 vCPUs (AMD EPYC).", "RPBE single points on a crystal at several volumes in VASP, 3 runs (1 to 6 atoms): 35 to 303 s each on 16 vCPUs (AMD EPYC, Intel Xeon).", "BEEF-vdW single points on a crystal at several volumes in VASP, 3 runs (1 to 6 atoms): 226 to 1,017 s each on 16 vCPUs (AMD EPYC, Intel Xeon).", "r²SCAN+rVV10 single points on a crystal at several volumes in VASP, 3 runs (1 to 6 atoms): 80 to 1,072 s each on 16 vCPUs (AMD EPYC).", "a search with the learned potential PET-MAD, 5 runs (72 atoms): 45 to 88 s each on 16 vCPUs (AMD EPYC, Intel Xeon).", "rev-vdW-DF2 relaxation of a slab in VASP, with the learned potential PET-MAD choosing the steps, 8 runs (72 atoms): 420 to 1,319 s each on 16 vCPUs (AMD EPYC, Intel Xeon).", "rev-vdW-DF2 single point on a slab in VASP, with Bader's charges by critic2, 5 runs (72 atoms): 710 to 879 s each on 16 vCPUs (AMD EPYC, Intel Xeon).", "RPBE, BEEF-vdW and r²SCAN+rVV10 single points on a slab in VASP, 5 runs (72 atoms): 3,625 to 4,674 s each on 16 vCPUs (AMD EPYC, Intel Xeon).", "rev-vdW-DF2 test for spin in VASP, 5 runs (72 atoms): 711 to 1,034 s each on 16 vCPUs (AMD EPYC, Intel Xeon)."]}